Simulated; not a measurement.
{"formula": "PdIn", "space_group": "Pm-3m", "property": "surface energy and work function", "of": {"face": "(1 0 0)", "terminations": ["Pd, with In at 1.63 Å beneath it as cut", "In, with Pd at 1.63 Å beneath it as cut"]}, "method": {"name": "r²SCAN on a slab", "program": "dft", "known_error": "In our r²SCAN tests, work functions were 0.2 eV too low on average and up to 0.7 (37 faces of 16 crystals), and five elements' mean surface energies within 21% of measurement; compounds' are untested."}, "notes": ["The surface stress is rough: in our test on one face of a metal, it went from 0.8 to 1.9 N/m with the mesh and the thickness.", "The cut breaks 37.5 Pd–In (2.83 Å), 9.4 In–In (3.27 Å) and 9.4 Pd–Pd (3.27 Å) bonds per nm², for the two new faces together.", "The slab's two sides differ, so its energy and stress are their means, and any pair of numbers is in the order of the terminations.", "The slab is bare and stoichiometric. A learned potential (PET-OMat) chose its cut and starting positions, from which r²SCAN relaxed it, with its middle held. A reconstruction may have been missed, and no other thickness was tried.", "The remaining notes are on the crystal's structure and ground state.", "A real form can lie above another if it is made at high pressure or temperature. DFT can also misrank two forms, as r²SCAN puts rutile above anatase, and hcp Co above bcc."], "caution": "The crystal's structure or ground state is in some doubt; see the notes after the results.", "structure": {"cell": {"a": 3.267}, "sites": [["Pd", "1a", 0, 0, 0], ["In", "1b", 0.5, 0.5, 0.5]], "relaxed_in": "r²SCAN", "starting_structure": "a calculated one from the Materials Project", "slab": {"atoms": 10, "thickness_A": 16.3, "surface_cell": {"a": 3.27, "b": 3.27, "gamma": 90.0}}}, "values": {"mean_surface_energy_J_per_m2": 1.37, "work_function_eV": [4.64, 4.36], "mean_tensile_surface_stress_averaged_over_directions_N_per_m": 1.1, "outer_atoms_move_out_from_slab_middle_A": [{"Pd": -0.21}, {"In": 0.1}]}, "ground_state": {"method": "r²SCAN", "program": "dft", "energy_above_hull_meV_per_atom": 6, "magnetic_order": "none"}, "notes_on_the_results": {"notes": ["Another cut of this face gives 1.25 J/m².", "Another cut of this face gives 1.28 J/m².", "The remaining notes are on the crystal's structure and ground state.", "Another structure of this formula, one built by analogy with a form of PdAl, in space group P2_13, lies 6 meV per atom below the crystal."]}, "run_times": {"this_property": ["The learned potential PET-OMat, screening and relaxations of candidate slabs, 3 runs (at most 112 atoms): from 18 s (1 face) to 42 s (7 faces) on 16 vCPUs, summing to 85 s.", "r²SCAN relaxation in a fixed cell, 6 runs (cell with vacuum): from 23 s (10 atoms, 144 k-points, 4 steps) to 96 s (32 atoms, 40 k-points, 4 steps) on 16 vCPUs, summing to 5.3 min.", "r²SCAN single point, 4 runs (cell with vacuum): from 11 s (14 atoms, 204 k-points) to 49 s (32 atoms, 84 k-points) on 16 vCPUs (AMD EPYC), summing to 2.0 min.", "r²SCAN single point, 8 runs: from 4 s (2 atoms, 5,780 k-points) to 35 s (4 atoms, 2,940 k-points) on 4 vCPUs (AMD EPYC), summing to 2.3 min.", "Together these used 2.5 vCPU-hours.", "These runs were for 6 cuts of its faces together."]}}